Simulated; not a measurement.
{"formula": "Rb4Be3O5", "space_group": "C2/c", "property": "electric field gradients and quadrupole couplings", "method": {"name": "r²SCAN", "program": "dft", "known_error": "In our tests on 74 crystals, 83 quadrupole couplings of various elements lay typically 10% from the measured ones, and within 25% four times in five, though small ones can be far off."}, "notes": ["The gradients are for atoms at rest. Vzz is the tensor's principal value of largest size. A coupling is the size of eQVzz/h, for the isotope's tabulated quadrupole moment Q (Stone, IAEA, INDC(NDS)-0833, 2021). A site's number counts its element's sites in the structure's order.", "The remaining notes are on the crystal's structure and ground state.", "The gap in r²SCAN is typically 20 to 30% too narrow, by our tests."], "values": {"sites": {"Rb1": {"Vzz_1e21_V_per_m2": 9.18, "asymmetry": 0.69, "Vzz_axis": "at 89° to its shortest bond (to O)", "isotope": "87Rb", "quadrupole_coupling_size_MHz": 29.6, "highest_NQR_line_MHz": 15.9}, "Rb2": {"Vzz_1e21_V_per_m2": 6.51, "asymmetry": 0.58, "Vzz_axis": "at 81° to its shortest bond (to O)", "isotope": "87Rb", "quadrupole_coupling_size_MHz": 21.0, "highest_NQR_line_MHz": 11.1}, "Be1": {"Vzz_1e21_V_per_m2": 1.18, "asymmetry": 0.06, "isotope": "9Be", "quadrupole_coupling_size_MHz": 1.51, "highest_NQR_line_MHz": 0.757}, "Be2": {"Vzz_1e21_V_per_m2": -0.133, "asymmetry": 0.67, "isotope": "9Be", "quadrupole_coupling_size_MHz": 0.17, "highest_NQR_line_MHz": 0.091}, "Be3": {"Vzz_1e21_V_per_m2": 1.17, "asymmetry": 0.08, "isotope": "9Be", "quadrupole_coupling_size_MHz": 1.49, "highest_NQR_line_MHz": 0.747}, "O1": {"Vzz_1e21_V_per_m2": 1.8, "asymmetry": 0.78, "isotope": "17O", "quadrupole_coupling_size_MHz": 1.11, "highest_NQR_line_MHz": 0.306}, "O2": {"Vzz_1e21_V_per_m2": -1.28, "asymmetry": 0.19, "isotope": "17O", "quadrupole_coupling_size_MHz": 0.794, "highest_NQR_line_MHz": 0.236}, "O3": {"Vzz_1e21_V_per_m2": 0.82, "asymmetry": 0.68, "isotope": "17O", "quadrupole_coupling_size_MHz": 0.507, "highest_NQR_line_MHz": 0.141}}}, "structure": {"cell": {"a": 10.828, "b": 7.266, "c": 11.297, "beta": 117.98}, "sites": [["Rb", "8f", 0.1646, 0.101, 0.0926], ["Rb", "8f", 0.1677, 0.4124, 0.574], ["Be", "4e", 0, 0.2323, 0.25], ["Be", "4e", 0, 0.5217, 0.25], ["Be", "4e", 0, 0.8117, 0.25], ["O", "4e", 0, 0.0225, 0.25], ["O", "8f", 0.0541, 0.3218, 0.8722], ["O", "8f", 0.117, 0.3626, 0.2571]], "relaxed_in": "r²SCAN", "starting_structure": "a guess, made by putting other elements into another crystal's structure, and relaxing or resizing it with learned potentials"}, "ground_state": {"method": "r²SCAN", "program": "dft", "energy_above_hull_meV_per_atom": 0, "magnetic_order": "none"}, "run_times": {"this_property": ["r²SCAN single point with electric field gradients (24 atoms, 120 k-points): 18 s on 16 vCPUs (Intel Xeon)."]}}